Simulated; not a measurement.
{"formula": "NaInCr2O8·2H2O", "space_group": "C2/m", "property": "lattice thermal conductivity", "of": {"temperature_K": 300}, "method": {"name": "harmonic phonons by finite displacements in r²SCAN", "program": "Our DFT code for the forces and phonopy 4.13 for the interpolation, with our own scripts for the force constants and sums", "known_error": "In our tests of r²SCAN, 11 of 136 crystals with a measured structure had an imaginary mode, and in 7 crystals whose lowest mode was at 20i to 73i cm⁻¹, VASP's lay within 9 cm⁻¹ of it."}, "notes": ["The remaining notes are on the crystal's structure and ground state.", "In a chromate or an alkali metal's vanadate, the gap in r²SCAN can be too wide, as four were by 15 to 23% in our tests."], "caution": "Some of these results are doubtful; see the notes after them.", "structure": {"cell": {"a": 10.773, "b": 5.608, "c": 7.323, "beta": 112.5}, "sites": [["Na", "2a", 0, 0, 0], ["In", "2c", 0, 0, 0.5], ["Cr", "4i", 0.386, 0, 0.1765], ["O", "4i", 0.2104, 0, 0.5601], ["O", "4i", 0.251, 0, 0.2222], ["O", "4i", 0.3483, 0, 0.943], ["O", "8j", 0.0232, 0.2547, 0.7278], ["H", "4i", 0.2456, 0, 0.4548], ["H", "4i", 0.2796, 0, 0.6944]], "relaxed_in": "r²SCAN", "starting_structure": "a measured one from the Crystallography Open Database"}, "values": {"conductivity_W_per_m_K": null}, "ground_state": {"method": "r²SCAN", "program": "our DFT code", "energy_above_hull_meV_per_atom": 0, "magnetic_order": "none"}, "notes_on_the_results": {"notes": ["No conductivity was calculated, since the Boltzmann equation needs every phonon to be real.", "There are imaginary modes at 4 of the 6 wavevectors that were calculated. The lowest calculated mode is 150i cm⁻¹ at Γ. It has 76% of its kinetic energy on O and 21% on H, and moves the atoms mostly along b. H moves furthest. So the crystal would distort at 0 K, unless zero-point motion prevents it. Heat can make such a structure stable, which harmonic phonons can't show."]}, "run_times": {"this_property": ["Our DFT code, r²SCAN single point (18 atoms, 96 k-points): 18 s on 4 vCPUs (AMD EPYC).", "Our DFT code, r²SCAN single point, 148 runs: from 7 s (18 atoms, 96 k-points) to 29 s (36 atoms, 48 k-points) on 16 vCPUs (AMD EPYC), summing to 43 min.", "Our DFT code, r²SCAN DFPT permittivity and Born charges with their ground state (18 atoms, 72 k-points, further k-points of its own for the field's response): 14 s on 16 vCPUs (AMD EPYC).", "phonopy, phonon spectrum and thermal properties from given force constants (18 atoms): 11 s on 4 vCPUs (AMD EPYC).", "phonopy, phonon density of states from given force constants (18 atoms): 5 s on 4 vCPUs (AMD EPYC).", "Together these used 11 vCPU-hours."]}}